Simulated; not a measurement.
{"formula": "ZnBeSe2", "space_group": "P3m1", "property": "band gap", "method": {"name": "HSE06, without phonons or spin–orbit coupling, but for the values that name the coupling", "program": "dft", "known_error": "In our tests on 150 semiconductors to which it gave 1 to 4 eV, HSE06 missed the measured gap by 0.3 eV on average, and was up to about 1 eV too narrow in ionic ones."}, "notes": ["The change that spin–orbit coupling makes to the gap is from HSE06 made self-consistent with it.", "In our tests on 16 gaps under 4 eV, HSE06 with the coupling was 0.2 eV narrower than measured on average, and it can be 1 eV narrower in an ionic crystal."], "structure": {"cell": {"a": 3.819, "c": 6.321}, "sites": [["Zn", "1a", 0, 0, 0], ["Be", "1b", "1/3", "2/3", 0.496], ["Se", "1a", 0, 0, 0.3854], ["Se", "1b", "1/3", "2/3", 0.8489]], "relaxed_in": "r²SCAN", "starting_structure": "a calculated one from the Alexandria database"}, "values": {"band_gap_eV": 3.37, "gap_type": "direct", "valence_top_at": "Γ", "conduction_bottom_at": "Γ", "least_direct_gap_eV": 3.37, "band_gap_with_spin_orbit_eV": 3.22, "least_direct_gap_with_spin_orbit_eV": 3.22}, "ground_state": {"method": "r²SCAN", "program": "dft", "energy_above_hull_meV_per_atom": 48, "band_gap_eV": 2.86, "magnetic_order": "none"}, "run_times": {"this_property": ["HSE06 single point with band energies (4 atoms, 144 k-points, bands at 1 k-point): 9 s on 16 vCPUs (AMD EPYC).", "r²SCAN+SOC single point with band energies (4 atoms, 100 k-points, with a search for the band edges over many further k-points): 8 s on 4 vCPUs (AMD EPYC).", "HSE06+SOC single point (4 atoms, 144 k-points): 28 s on 16 vCPUs (AMD EPYC).", "Together these used 10 vCPU-minutes."]}}